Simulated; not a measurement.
{"formula": "Cs2TcCl6", "space_group": "Fm-3m", "property": "effective masses", "method": {"name": "r²SCAN+rVV10 without spin–orbit coupling or phonons, as the bare bands' conductivity masses, averaged over each edge's carriers at 300 K", "program": "The DFT code and BoltzTraP2 26.3.1"}, "notes": ["The distance to the next band is the least at one k-point, among the states within 0.1 eV of the edge.", "The masses are averaged over magnetic domains.", "The moments are held in their order, which a real crystal may have lost at 300 K. Another order, even of nearly the same energy, can halve or double a heavy mass.", "The remaining notes are on the crystal's structure and ground state.", "Without a U, the gap in r²SCAN+rVV10 of a compound with moments on an open d shell can be several times too narrow.", "r²SCAN+rVV10 can choose the wrong magnetic order, or give one to a crystal that really has none."], "caution": "Some of these results are doubtful; see the notes after them.", "values": {"electron_mass_mₑ": 3.5, "electron_density_of_states_mass_mₑ": 4.0, "effective_density_of_conduction_states_at_300_K_per_cm3": 2e+20, "distance_to_the_next_conduction_band_of_its_spin_eV": 0.06, "hole_mass_mₑ": 3.8, "hole_density_of_states_mass_mₑ": 4.5, "effective_density_of_valence_states_at_300_K_per_cm3": 2.4e+20, "distance_to_the_next_valence_band_of_its_spin_eV": 0.07}, "structure": {"cell": {"a": 10.16}, "sites": [["Cs", "8c", 0.25, 0.25, 0.25], ["Tc", "4a", 0, 0, 0], ["Cl", "24e", 0.2331, 0, 0]], "relaxed_in": "r²SCAN+rVV10", "starting_structure": "a calculated one from the Materials Project"}, "ground_state": {"method": "r²SCAN+rVV10", "program": "dft", "energy_above_hull_meV_per_atom": 0, "magnetic_order": "antiferromagnetic"}, "notes_on_the_results": {"notes": ["The magnetic cell is twice as large as the crystal's primitive cell. That folds the bands, so the next band can be the same one, brought from another wavevector."], "on_the_method": {"known_error": "We have no test on magnets or on bands as narrow as its electrons' and holes', whose masses depend strongly on the functional, and whose real carriers often hop as small polarons."}}, "run_times": {"this_property": ["r²SCAN+rVV10 single point with band energies, 5 runs (18 atoms, 108 k-points, spin-polarised): from 13 s (bands at 18 k-points) to 78 s (bands at 320 k-points) on 16 vCPUs, summing to 4.0 min.", "BoltzTraP2, band interpolation and Boltzmann transport (18 atoms, 12 bands, 185 irreducible k-points): 4 s on 4 vCPUs (AMD EPYC).", "Together these used 64 vCPU-minutes."]}}